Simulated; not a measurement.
{"formula": "Ca2P2O7", "space_group": "P2_1/c", "property": "lattice thermal conductivity", "of": {"temperature_K": 600}, "method": {"name": "the phonons' Boltzmann equation with three-phonon, four-phonon and isotope scattering, and wave-like tunnelling between branches, on forces from r²SCAN", "program": "The DFT code, phono3py 4.13 and FourPhonon 1.3, with our own scripts for the force constants", "known_error": "In our tests near 300 K, some in PBEsol, crystals that were too anharmonic for this method or had imaginary modes came out at 0.3 to 4 times the measured value."}, "notes": ["The crystal is taken as perfectly ordered, and any mixing of its elements on one kind of site, as in a solid solution, would usually lower the conductivity, and greatly if their masses differ widely.", "An element's sites are numbered in the order in which the structure lists them.", "Wavevectors q are in the reciprocal axes of the conventional cell.", "The remaining notes are on the crystal's structure and ground state.", "A real form can lie above another if it is made at high pressure or temperature. DFT can also misrank two forms, as r²SCAN puts rutile above anatase, and hcp Co above bcc.", "The gap in r²SCAN is typically 20 to 30% too narrow, by our tests."], "caution": "Some of these results are doubtful; see the notes after them.", "values": {"conductivity_W_per_m_K": null}, "structure": {"cell": {"a": 5.332, "b": 8.487, "c": 13.751, "beta": 112.95}, "sites": [["Ca", "4e", 0.0204, 0.1859, 0.2643], ["Ca", "4e", 0.3514, 0.1123, 0.5904], ["P", "4e", 0.2996, 0.7353, 0.027], ["P", "4e", 0.4062, 0.5119, 0.6807], ["O", "4e", 0.0746, 0.6579, 0.0522], ["O", "4e", 0.2471, 0.7411, 0.911], ["O", "4e", 0.2503, 0.5994, 0.7358], ["O", "4e", 0.2874, 0.0313, 0.7571], ["O", "4e", 0.3104, 0.1567, 0.163], ["O", "4e", 0.3336, 0.5855, 0.5653], ["O", "4e", 0.432, 0.1456, 0.4153]], "relaxed_in": "r²SCAN", "starting_structure": "a calculated one from the Materials Project"}, "ground_state": {"method": "r²SCAN", "program": "dft", "energy_above_hull_meV_per_atom": 6, "magnetic_order": "none"}, "notes_on_the_results": {"notes": ["The conductivity isn't settled, since at 600 K the calculated widths of its phonons are on average 9.1% of their frequencies, and we trust this perturbation theory only up to 8%. The fitted force constants give no imaginary phonon.", "The solution itself came to 1.12 W/(m K), as a mean over directions. That and the figures below may be far off, and count as no values. In our tests, crystals that were too anharmonic mostly came out at 0.4 to 0.9 times their measured conductivities, but CuI at 4 times. The force constants were fitted to the forces in 70 randomly displaced supercells, with Born charges found by perturbation theory with r²SCAN.", "By direction, the solution came to 1.06 W/(m K) along a, 1.15 along b and 1.11 along c, and its principal values are 1.05, 1.15 and 1.15. The lowest lies 14° from a.", "The heat capacity is 2.75 MJ/(m³ K). In displacements as large as classical thermal motion's, the cubic forces are 19% of the harmonic ones. The strongest bonds set that figure, which says little of a loosely held atom. Over all the modes, most of which carry little heat, the phonons' widths are on average 9.1% of their frequencies. Four-phonon collisions make 29% of the scattering of those that carry the heat.", "Half of the heat is carried by phonons below 66 cm⁻¹, and nine tenths below 366, in a spectrum that reaches 1215 and whose widest gap runs from 768 to 957. Half is carried by free paths of over 1.2 nm, in modes that hold 1.0% of the heat capacity. Half is carried by phonons that are faster than 2.6 km/s, and half by those that live longer than 0.49 ps. These medians follow whichever modes still carry the heat, so more scattering can raise them.", "By frequency, in steps of 100 cm⁻¹ from zero, the shares of the heat are 64, 17, 6, 3, 1, 3, 0, 0, 0 and 1%, with 4% above 1000. By branch, counted from the lowest at each wavevector, the first 6 carry 12, 25, 10, 7, 5 and 2%, and the other 126 together 39%.", "These are the 8 modes with the largest shares of the heat on this mesh of 105 wavevectors, each with its number of equivalent wavevectors, its frequency, speed and lifetime, and their joint share: branch 2 at q = (0, 0, 1/3), ×2, 34 cm⁻¹, 3.9 km/s, 5.3 ps, 6.4%; branch 2 at q = (0, 1/5, 0), ×2, 31 cm⁻¹, 3.9 km/s, 4.8 ps, 4.9%; branch 4 at q = (0, 0, 1/3), ×2, 56 cm⁻¹, 5.5 km/s, 1.5 ps, 3.8%; branch 3 at q = (1/7, 0, 1/21), ×2, 66 cm⁻¹, 5.6 km/s, 1.4 ps, 3.5%; branch 2 at q = (1/7, 1/5, 1/21), ×4, 48 cm⁻¹, 3.7 km/s, 1.5 ps, 2.7%; branch 2 at q = (1/7, 0, −2/7), ×2, 31 cm⁻¹, 3.5 km/s, 2.5 ps, 2.5%; branch 2 at q = (1/7, 0, 1/21), ×2, 37 cm⁻¹, 3.5 km/s, 2.4 ps, 2.4%; branch 2 at q = (1/7, 1/5, −2/7), ×4, 46 cm⁻¹, 3.5 km/s, 1.3 ps, 2.1%. The modes nearest Γ also stand for the longer waves that the mesh misses, so their shares, and those of the lowest frequencies, depend on the mesh. The four-phonon rates are sampled at random, so the lifetime and share of a mode that is scattered mostly that way can be far off.", "It would be 16% higher without four-phonon scattering, the same with one isotope of each element, and the same by relaxation times, which treat every collision as resisting the flow. Tunnelling between modes gives 70% of it, or 0.78 W/(m K), which is left out of the shares of the heat above. Our own correction for the longest sound waves, which phono3py's mesh samples poorly, gives 5% of the conductivity. In grains of 100 nm, whose walls scatter every phonon, it is 1.10 W/(m K), or 98% as much. That includes 0.78 W/(m K) of tunnelling, which was calculated again with the walls' scattering added to the modes' widths. Of the heat in those grains, tunnelling aside, half is carried below 67 cm⁻¹ and nine tenths below 442, and the lowest three branches carry 45%. With tunnelling, the conductivity within such a grain is 1.05 W/(m K) along a, 1.13 along b and 1.08 along c. Tunnelling isn't calculated again for the mean values without four-phonon scattering and with one isotope of each element, but is held at 0.78 W/(m K).", "By the fitted force constants, the lowest optical mode at Γ is 64 cm⁻¹, moving the atoms mostly along a, with 58% of its kinetic energy on O (14% on O4 and 10% on O2), 21% on Ca (13% on Ca1) and 21% on P (12% on P2); and the lowest mode of the waves that double the cell, at q = (0, 1/2, 0), is 34 cm⁻¹, with 50% of its kinetic energy on O, 30% on Ca (19% on Ca1 and 12% on Ca2) and 20% on P (10% on P1). Under 40 cm⁻¹ the fit can be off by tens of cm⁻¹, and can hide a weak instability. A mode can be low because its atoms are heavy, so these shares needn't show which atom is held most loosely.", "At 600 K its phonons are strongly damped. Heat then also shifts their frequencies, which is left out, and can change the value by a third or more.", "Its harmonic spectrum, by frozen waves, leaves it unsettled whether any mode is imaginary. The lowest came out at 5i cm⁻¹ at q = (0, 1/6, 0).", "The remaining notes are on the crystal's structure and ground state.", "The crystal lies 6 meV per atom above another structure of this formula, in space group P4_1."]}, "run_times": {"this_property": ["Drawing of randomly displaced supercells: 6 s on 4 vCPUs (AMD EPYC).", "r²SCAN single point, 74 runs: from 10 s (132 atoms, 2 k-points) to 46 s (220 atoms, 3 k-points) on 16 vCPUs (AMD EPYC), summing to 29 min.", "r²SCAN DFPT permittivity and Born charges with their ground state (44 atoms, 24 k-points, further k-points of its own for the field's response): 46 s on 16 vCPUs (AMD EPYC).", "phono3py and FourPhonon, phonon Boltzmann transport with three-phonon scattering and randomly sampled four-phonon processes, after a fit of force constants to given forces (44 atoms, 105 three-phonon q-points): 14 min on 16 vCPUs (AMD EPYC).", "Together these used 12 vCPU-hours."]}}